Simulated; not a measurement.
{"formula": "K8Rh3O8", "space_group": "C2/m", "property": "electric field gradients and quadrupole couplings", "method": {"name": "r²SCAN", "program": "dft", "known_error": "In our tests on 74 crystals, none a known magnet or with a U, 83 quadrupole couplings lay typically 10% from the measured ones, but small ones can be far off, and in four salts with nearly degenerate d orbitals Fe's Mössbauer splittings were mostly 1.6 to 3 times too large."}, "notes": ["The gradients are for atoms at rest. Vzz is the tensor's principal value of largest size. A coupling is the size of eQVzz/h, for the isotope's tabulated quadrupole moment Q (Stone, IAEA, INDC(NDS)-0833, 2021). A site's number counts its element's sites in the structure's order.", "The gradients are those of the magnetic state, whose order, uneven filling of the orbitals or slight distortion can give a site a gradient or an asymmetry that the structure's symmetry forbids. Where it makes a site's atoms differ, the largest is given. An NQR line leaves out the hyperfine field of that order, which would split it.", "The remaining notes are on the crystal's structure and ground state.", "Without a U, r²SCAN can turn an insulating oxide or halide with moments into a metal.", "r²SCAN can give a metal moments that are too large, or that the real one lacks, and can choose the wrong order."], "caution": "Some of these results are doubtful; see the notes after them.", "values": {"sites": {"K1": {"Vzz_1e21_V_per_m2": 2.32, "asymmetry": 0.97, "isotope": "39K", "quadrupole_coupling_size_MHz": 3.38, "highest_NQR_line_MHz": 1.94}, "K2": {"Vzz_1e21_V_per_m2": 3.02, "asymmetry": 0.03, "Vzz_axis": "at 89° to its shortest bond (to O)", "isotope": "39K", "quadrupole_coupling_size_MHz": 4.4, "highest_NQR_line_MHz": 2.2}, "K3": {"Vzz_1e21_V_per_m2": 2.8, "asymmetry": 0.04, "Vzz_axis": "at 81° to its shortest bond (to O)", "isotope": "39K", "quadrupole_coupling_size_MHz": 4.08, "highest_NQR_line_MHz": 2.04}, "K4": {"Vzz_1e21_V_per_m2": -2.26, "asymmetry": 0.45, "Vzz_axis": "along b (towards a neighbouring O)", "isotope": "39K", "quadrupole_coupling_size_MHz": 3.29, "highest_NQR_line_MHz": 1.7}, "Rh1": {"Vzz_1e21_V_per_m2": 9.76, "asymmetry": 0.34}, "Rh2": {"Vzz_1e21_V_per_m2": -37.2, "asymmetry": 0.17}, "O1": {"Vzz_1e21_V_per_m2": 3.82, "asymmetry": 0.18, "isotope": "17O", "quadrupole_coupling_size_MHz": 2.36, "highest_NQR_line_MHz": 0.704}, "O2": {"Vzz_1e21_V_per_m2": -9.75, "asymmetry": 0.67, "isotope": "17O", "quadrupole_coupling_size_MHz": 6.04, "highest_NQR_line_MHz": 1.69}, "O3": {"Vzz_1e21_V_per_m2": -11.1, "asymmetry": 0.59, "isotope": "17O", "quadrupole_coupling_size_MHz": 6.84, "highest_NQR_line_MHz": 1.94}, "O4": {"Vzz_1e21_V_per_m2": -12.3, "asymmetry": 0.61, "isotope": "17O", "quadrupole_coupling_size_MHz": 7.64, "highest_NQR_line_MHz": 2.16}}}, "structure": {"cell": {"a": 19.46, "b": 5.436, "c": 7.775, "beta": 106.3}, "sites": [["K", "4i", 0.1008, 0, 0.4619], ["K", "4i", 0.1643, 0, 0.9557], ["K", "4i", 0.3053, 0, 0.7183], ["K", "4i", 0.4775, 0, 0.2518], ["Rh", "2a", 0, 0, 0], ["Rh", "4i", 0.311, 0, 0.2972], ["O", "4i", 0.0243, 0, 0.7873], ["O", "4i", 0.2229, 0, 0.3312], ["O", "4i", 0.3233, 0, 0.0746], ["O", "4i", 0.3917, 0, 0.4889]], "relaxed_in": "r²SCAN", "starting_structure": "a calculated one from the Alexandria database"}, "ground_state": {"method": "r²SCAN", "program": "dft", "energy_above_hull_meV_per_atom": 60, "magnetic_order": "ferromagnetic", "kind_of_order_is_decided_in_this_method": false}, "notes_on_the_results": {"notes": ["At Rh1, Rh2, O1, O2, O3 and O4, a coarser mesh of k-points may change the gradient by up to a quarter, or by 0.04 × 10²¹ V/m² where it is small.", "Where the asymmetry is near 1, Vzz's sign and axis say little.", "The remaining notes are on the crystal's structure and ground state.", "The magnetic order is undecided, since the lowest states are too close to rank with confidence.", "The ground state leaves out spin–orbit coupling, which is strong on Rh, and can change or remove the moments, and with them the order and any gap."]}, "run_times": {"this_property": ["r²SCAN single point with electric field gradients, 2 runs (19 atoms, spin-polarised): 1.8 min (243 k-points) and 3.3 min (512 k-points) on 16 vCPUs (Intel Xeon)."]}}